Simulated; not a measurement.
{"formula": "Cu2ZnSiSe2S2", "space_group": "Fmm2", "property": "elastic stiffness", "method": {"name": "r²SCAN, from the stresses under strains of about 1% with the atoms relaxed, at 0 K", "program": "dft", "known_error": "In our tests of r²SCAN on semiconductors and insulators without moments, the bulk modulus was typically 6% from the measured one (167 crystals), and the shear modulus 4%, mostly too high (57)."}, "notes": ["The constants are the independent ones, in Voigt's notation, with x along a and y in the plane of a and b.", "The first three moduli are a polycrystal's, as Hill's means of Reuss's and Voigt's bounds, and they give the sound speeds and the Debye temperature. The hydrostatic bulk modulus is a single crystal's, in the limit of zero pressure. The minimum conductivity is Cahill's estimate of what vibrations alone would carry in the same solid fully disordered, at high temperature, and isn't the crystal's.", "An elastically stable crystal can still have unstable vibrations.", "The remaining notes are on the crystal's structure and ground state.", "r²SCAN puts Cu's and Ag's filled d levels too high, so such a compound's gap is typically 0.6 to 1.1 eV too narrow, and can close."], "structure": {"cell": {"a": 7.535, "b": 7.652, "c": 10.792}, "sites": [["Cu", "8b", 0.25, 0.25, 0], ["Zn", "4a", 0, 0, 0.2303], ["Si", "4a", 0, 0, 0.7315], ["Se", "8c", 0, 0.2376, 0.8604], ["S", "8d", 0.232, 0, 0.6124]], "relaxed_in": "r²SCAN", "starting_structure": "a calculated one from the Open Quantum Materials Database"}, "values": {"bulk_modulus_GPa": 79.1, "shear_modulus_GPa": 34.6, "young_modulus_GPa": 90.5, "poisson_ratio": 0.31, "elastically_stable": true, "elastic_constants_GPa": {"C11": 128, "C12": 39.5, "C13": 64.3, "C22": 143, "C23": 63.2, "C33": 108, "C44": 44.4, "C55": 48.1, "C66": 21.5}, "density_g_per_cm3": 4.73, "hydrostatic_bulk_modulus_GPa": 79.0, "bulk_modulus_bounds_GPa": [79.0, 79.2], "shear_modulus_bounds_GPa": [32.2, 36.9], "universal_anisotropy_index": 0.74, "bulk_over_shear_modulus": 2.29, "young_moduli_along_x_y_z_GPa": [89.5, 106, 61.3], "linear_compressibilities_along_x_y_z_per_TPa": [4.44, 3.84, 4.37], "longitudinal_sound_speed_km_per_s": 5.15, "transverse_sound_speed_km_per_s": 2.7, "mean_sound_speed_km_per_s": 3.02, "debye_temperature_K": 335, "minimum_lattice_thermal_conductivity_W_per_m_K": 0.81}, "ground_state": {"method": "r²SCAN", "program": "dft", "energy_above_hull_meV_per_atom": 14, "magnetic_order": "none"}, "run_times": {"this_property": ["r²SCAN relaxation in a fixed cell for the elastic constants, 6 runs (8 atoms, 128 k-points): from 11 s (4 steps) to 22 s (6 steps) on 16 vCPUs (AMD EPYC), summing to 1.7 min.", "r²SCAN relaxation in a fixed cell for the elastic constants (8 atoms, 128 k-points, 2 steps): 18 s on 4 vCPUs (AMD EPYC).", "Together these used 29 vCPU-minutes."]}}